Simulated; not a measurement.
{"formula": "CsEuW2O8", "space_group": "C2/c", "property": "magnetic ground state among collinear orders", "method": {"name": "r²SCAN", "program": "dft", "known_error": "On compounds whose moments are Eu's in our tests, it told rightly whether a magnet has a net moment or is an antiferromagnet in 40 of 65, gave a net moment to 25 of the 51 antiferromagnets, and gave moments to all 6 that have no magnetic order. Its competing phases and elements may have used any of our builds. Put on one zero, their energies agreed within 0.13 meV per atom in nine of ten, but about one magnetic run in fifty ended in another state."}, "notes": ["The moments are spins alone, and a site's is that within a sphere whose radius is about 0.4 of its atom's shortest bond.", "The values with spin–orbit coupling rest on a further run, with no atom moved and the spins started along c. All the others leave it out.", "r²SCAN puts Eu's filled 4f levels too high, which narrows the gap of a compound of divalent Eu or closes it, and its volume can be 5% too small. It also binds trivalent Eu too weakly, by about 0.6 eV for each Eu atom beyond its usual error, in our test against measurement.", "Beside the open 4f shell of trivalent Ce, Eu or Yb, the gap in r²SCAN usually opens at the 4f levels, and was 4 to 8 times too narrow in our tests on five oxides."], "caution": "Some of these results are doubtful; see the notes after them.", "values": {"magnetic_order": "antiferromagnetic", "kind_of_order_is_decided_in_this_method": true, "net_moment_μB_per_formula_unit": 0.0, "site_moments_μB": {"Eu": [5.97, -5.97]}, "with_spin_orbit": {"sizes_of_spin_moments_μB": {"Eu": 5.94}}, "without_it_on_the_same_k_points": {"sizes_of_spin_moments_μB": {"Eu": 5.97}}, "list_of_orders": [{"order": "the ground state's order (spins opposed in half of the Eu–Eu pairs at 4.16 Å and half at 6.21 Å)", "energy_meV_per_magnetic_atom": -10.8}, {"order": "parallel spins", "energy_meV_per_magnetic_atom": 0}, {"order": "spins opposed in none of the Eu–Eu pairs at 4.16 Å and half at 6.21 Å", "energy_meV_per_magnetic_atom": 0.7}, {"order": "spins opposed in half of the Eu–Eu pairs at 4.16 Å and all at 6.21 Å", "energy_meV_per_magnetic_atom": 0.8}, {"order": "spins opposed in all of the Eu–Eu pairs at 4.16 Å and half at 6.21 Å", "energy_meV_per_magnetic_atom": 1.2}]}, "structure": {"cell": {"a": 10.793, "b": 10.719, "c": 7.663, "beta": 130.19}, "sites": [["Cs", "4e", 0, 0.196, 0.25], ["Eu", "4e", 0, 0.7721, 0.25], ["W", "8f", 0.1916, 0.4974, 0.7272], ["O", "8f", 0.024, 0.3946, 0.9717], ["O", "8f", 0.1355, 0.0773, 0.7029], ["O", "8f", 0.1847, 0.4338, 0.4313], ["O", "8f", 0.2292, 0.1558, 0.1367]], "relaxed_in": "r²SCAN", "starting_structure": "a calculated one from the Materials Project"}, "ground_state": {"method": "r²SCAN", "program": "dft", "energy_above_hull_meV_per_atom": 0}, "notes_on_the_results": {"notes": ["By their coarse meshes of k-points, the list's energies can be several meV off.", "Learned potentials relaxed some other structures of this formula and put them higher, and DFT didn't calculate them, so one may still be lower.", "Its Eu has a moment of about 6 μB, which marks it as trivalent, or nearly so. The real trivalent ion has no moment in its ground state, since its orbital moment, which is left out here, cancels its spin. r²SCAN also puts its one empty majority-spin 4f level at or just above the Fermi level, which closes any real gap or makes it far too narrow.", "Spins are opposed in half of the Eu–Eu pairs at 4.16 Å.", "This is the lowest state found from nine collinear starts. The list's distances and energies, per Eu, are from rougher runs with fewer k-points, on the structure relaxed from parallel spins. With the full k-points, and relaxed only where that promised a gain, this state lies 5.8 meV per Eu below parallel spins. Relaxing this order promised next to no gain, so its structure is the one to which the parallel start relaxed. The list leaves out further states, from +1.1 up."]}}